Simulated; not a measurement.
{"reaction": "[Ge(H₂O)₄]²⁺ + Cl⁻ ⇌ [GeCl(H₂O)₂]⁺ + 2 H₂O", "what": "Binding of Cl⁻, to give Ge(II) with 1 × chloride, at a net charge of +1", "ligand": {"name": "chloride", "as_a_neutral_molecule": "HCl", "SMILES_without_its_movable_protons,_and_with_its_donors_numbered": "[Cl-:1]"}, "about": "An equilibrium in water at 25 °C and infinite dilution, of the sort that decides what wet etches, cleans and polishes dissolve and keep in solution. A complex here has one central atom, and is given in its lowest form found, with whatever number of bound waters that has. Ions and ligands are crossed to fill series, so many of these species would really precipitate, polymerise or react further, or form too slowly to be seen, and none of that is considered.", "series": ["Binding of Cl⁻, to give M(II) with 1 × chloride, at a net charge of +1", "Binding of L, with a charge of −1, to give Ge(II) with 1 × L, at a net charge of +1", "Binding of Cl⁻, to give Ge(II) with n × chloride, at a net charge of +2 − n"], "method": {"solvent": "There are two models of the water, both inside a continuum. The fuller one gives each solute 12 explicit outer waters, beyond any that are bound to its centre. The other has no outer waters. The continuum has no hydrogen bonds, and hydrates small or highly charged ions too weakly, so without outer waters a reaction that neutralises charge is often too favourable by many powers of ten.", "structures": "The learned potential OrbMol-v2, with a cheap continuum and corrections from DFT, searched the number of bound waters, the donors, the protons' places, the shape and the conformation. The lowest forms were then relaxed in B3LYP-D4 by PySCF, in C-PCM water with SMD's radii, with def2-SVP on H to F, def2-TZVP on heavier atoms (less the main groups' f functions), and diffuse functions on N, chalcogens and halogens. They were ranked by their free energy in ωB97M-V, the main method, less 8 kJ/mol for each bound water, which is our estimate of its gain from outer waters. The lowest was given outer waters, as were any close second and any likely form with one or two more bound waters, which may last only among outer ones. The lowest of those was then taken, by that method and the potential's vibrations, or by DFT's own where those were in doubt. It's used in every method. The model with no outer waters uses the form from which that cluster was begun, which needn't be its own lowest. Except under its clusters, a species is described below as it is with no outer waters.", "outer_waters": "The learned potential searched about 250 arrangements of the outer waters on that form, and B3LYP-D4 relaxed the whole of the likeliest cluster in which the solute keeps its protons and ligands. Its vibrations are from one-sided differences of DFT's forces, less the potential's estimate of their anharmonic error. A solute X has the chemical potential of X(H₂O)₁₂, less that of (H₂O)₁₂ at a twelfth of the liquid's concentration. One minimum so stands for the liquid's many arrangements. Bound waters may come off as it relaxes, which leaves more than 12 outer ones, and those further ones are subtracted at water's own chemical potential. The solute's conformation isn't searched again among the waters, so it may keep an inner hydrogen bond that they would really open. A free ligand, or an ion with only water's ligands, usually has the mean of two or three independent searches. Any CCSD(T) value with outer waters is ωB97M-V's, plus what CCSD(T) changes in the reaction without them, in which each proton is for this counted as H₃O⁺ less H₂O. There is none if a species has another form among the waters.", "free_energies": "All methods share the terms for nuclear motion: a rigid rotor with B3LYP-D4's unscaled harmonic vibrations, from differences of its forces, with Grimme's free-rotor entropy for modes under about 100 cm⁻¹. Small imaginary wavenumbers, which waters' nearly free turns often give, count as real. The terms include the spin's multiplicity and the symmetry number, which for a complex and its clusters is that of its donors on the nearest ideal polyhedron, halved if it's chiral and its ligand isn't. A linear complex has the whole molecule's, if that is larger. Other forms, conformers and orbital degeneracy aren't counted. Solutes are at 1 mol/L, and water is the pure liquid.", "energies": "Final energies are single points by PySCF, in the def2-TZVPD basis with density fitting, in SMD's continuum of water at 25 °C, with SMD18's radii for Br and I and at least 2 Å for each metal. Elements past Kr have def2's scalar-relativistic core potentials, and there is no other relativity, no spin–orbit coupling and no counterpoise correction. The second continuum is C-PCM, with 1.2 times the van der Waals radii (1.32 Å for H, and at least 2.4 Å for metals) and no surface tensions. The values in a vacuum are on the same structures. There most ions with two or more negative charges don't bind their last electrons, which only the basis holds in. CCSD(T) is a composite estimate of its basis limit in a vacuum, with ωB97M-V's solvation energy added: Hartree–Fock in quadruple zeta, MP2's correlation extrapolated from triple and quadruple zeta (both by PySCF), and Psi4's DLPNO-CCSD(T) less its local MP2 in triple zeta, with its normal cut-offs, but for a tight one on pairs and looser ones on triples. The bases are jun-cc-pV(n+d)Z for H, B to F and Al to Cl, cc-pwCVnZ for the d block, and aug-cc-pwCVnZ less its highest diffuse shell for the heavier p block, with core potentials from Cu on. The d block's outer cores and the heavier p block's d shells are correlated, and other cores are frozen. On 14 small reactions of ours, the local approximation was 0.014 eV (0.6% of their mean size) from canonical CCSD(T) on average, and at most 0.04 eV (3%), and bound every complex a little too weakly.", "water": "With outer waters, a water molecule's chemical potential is the step from (H₂O)₁₂ to (H₂O)₁₃, by the means of about 16 searches of each. Without them, it's that of one molecule in the continuum, at 55.34 mol/L.", "properties": "Charges, spins and Wiberg's bond orders are of ωB97M-V's orbitals in SMD, in intrinsic atomic orbitals that are built on the free atoms' Hartree–Fock orbitals. The frontier levels are that calculation's too, where the lowest empty one is often a diffuse state, and the dipole is about the centre of mass.", "tests": "Of 464 species that were searched again with twice the starts, 13 came out over 14 kJ/mol lower with outer waters, which is 2.5 powers of ten in a constant, and 13 as much higher. The largest fall was 25 kJ/mol. Of 925 searches of outer waters on ions that had several, 1 ended over 25 kJ/mol above their middle one, or the lower of two. Such a stray is left out, but wouldn't be noticed in a complex with a ligand, which nearly always has only one. In 189 reactions with no outer waters, ωB97M-V/def2-QZVPPD was 2.9 kJ/mol from the main method on average (4.2% of their free energies' mean size). In 189 reactions with no outer waters, ωB97M-V by Psi4 was 0.9 kJ/mol from the main method on average (1.3% of their free energies' mean size).", "runs": "The runs below include those on rival forms, whose warnings needn't apply to the forms that are used."}, "results": [{"model": "with 12 outer waters", "equation": "[Ge(H₂O)₄]²⁺ + Cl⁻ ⇌ [GeCl(H₂O)₂]⁺ + 2 H₂O", "known_error": "Against 553 binding constants that were measured, or follow from measured constants, ωB97M-V's values with 12 outer waters were 2.5 powers of ten off on average (50% of their mean size), with a mean error of +1.8. The other methods' average misses were: PBE0-D3(BJ) 3.3, r²SCAN-D4 2.9, CCSD(T) 2.5 (on 131). Between like-charged cases that differ only in the ion or the ligand, the 2741 changes were off by 67% of their measured mean size, and 92% of the 1754 of a power of ten or more had the right sign. Within one oxidation state, the 2708 changes were off by 67% of their measured mean size, and 92% of the 1736 of a power of ten or more had the right sign. The check of ωB97M-V, whose marks were 2 powers of ten, 50% and 85%, was missed. For the 270 with a ligand that we class, like this one, as binding by one donor, the mean error was +0.3, with a standard deviation of 1.9. For the 137 with this case's charges, the mean error was +1.3, with a standard deviation of 2.0. For the 39 with this ligand, the mean error was −1.0, with a standard deviation of 2.0. Too few have this ion to give an error for those.", "scatter": "Independent searches of one solute's outer waters scatter by about 6 kJ/mol, which here is a standard deviation of about 1.4 in the value.", "log₁₀ K of binding": {"ωB97M-V": 3.5, "PBE0-D3(BJ)": 4.7, "r²SCAN-D4": 3.7}, "agreement": "The 3 methods agree in sign, and span 1.2, or 34% of ωB97M-V's value. They share the structures and the model of the water, whose errors aren't in that spread."}, {"model": "with no outer waters", "equation": "[Ge(H₂O)₄]²⁺ + Cl⁻ ⇌ [GeCl(H₂O)₂]⁺ + 2 H₂O", "known_error": "Against 553 binding constants that were measured, or follow from measured constants, ωB97M-V's values with no outer waters were 9.3 powers of ten off on average (185% of their mean size), with a mean error of +9.3. The other methods' average misses were: PBE0-D3(BJ) 10.0, r²SCAN-D4 10.1, LC-ωPBE-D3(BJ) 10.4, CCSD(T) 9.1 (on 188). Between like-charged cases that differ only in the ion or the ligand, the 2741 changes were off by 121% of their measured mean size, and 93% of the 1754 of a power of ten or more had the right sign. Within one oxidation state, the 2708 changes were off by 120% of their measured mean size, and 93% of the 1736 of a power of ten or more had the right sign. The check of ωB97M-V, whose marks were 2 powers of ten, 50% and 85%, was missed. For the 270 with a ligand that we class, like this one, as binding by one donor, the mean error was +6.9, with a standard deviation of 5.1. For the 137 with this case's charges, the mean error was +7.7, with a standard deviation of 4.2. For the 39 with this ligand, the mean error was +8.3, with a standard deviation of 4.2. Too few have this ion to give an error for those.", "log₁₀ K of binding": {"ωB97M-V": 14.5, "PBE0-D3(BJ)": 16.1, "r²SCAN-D4": 15.5, "LC-ωPBE-D3(BJ)": 16.2, "CCSD(T)": 17.5}, "agreement": "The 5 methods agree in sign, and span 3.0, or 21% of ωB97M-V's value. They share the structures and the model of the water, whose errors aren't in that spread.", "in_another_continuum": {"ωB97M-V in C-PCM": 14.2}}], "free_energy's_parts_kJ_per_mol": {"ωB97M-V energy in a vacuum": -893.5, "ωB97M-V SMD solvation": 844.5, "B3LYP-D4 nuclear motion, with spin and symmetry": -34.0, "total with no outer waters": -83.0, "ωB97M-V change to the model with outer waters": 63.2, "total with 12 outer waters": -19.8}, "species": [{"species": "[Ge(H₂O)₄]²⁺", "spin": "singlet", "coordination_number": 4, "shape": "distorted seesaw", "bonds_to_the_centre": [{"donor": "H₂O", "B3LYP-D4_lengths_Å": [2.044, 2.076, 2.271, 2.273], "ωB97M-V_bond_orders": [0.49, 0.47, 0.32, 0.33]}], "ωB97M-V_charges_e": {"Ge": 1.07, "H₂O, on average": 0.23}, "most_positive_proton": {"on": "O", "ωB97M-V_charge_e": 0.459, "B3LYP-D4_bond_length_Å": 0.976}, "ωB97M-V_levels_eV": {"highest filled": -10.765, "lowest empty": 0.534}, "ωB97M-V_dipole_D": 6.5, "ωB97M-V_SMD_solvation_energy_kJ_per_mol": -983.4, "CCSD_T1_diagnostic": 0.0112, "B3LYP-D4_zero_point_energy_kJ_per_mol": 257.7, "symmetry_number": 2, "searched": {"relaxations by the learned potential": 264, "constitutions ranked by DFT": 8, "forms that DFT began to relax": 6}, "other_forms": [{"form": "[Ge(H₂O)₅]²⁺", "spin": "singlet", "shape": "square pyramidal", "donors": {"H₂O": 5}, "free_energy_above_it_with_no_outer_waters_kJ_per_mol": {"ωB97M-V": 10.6, "PBE0-D3(BJ)": 9.4, "r²SCAN-D4": 7.6, "LC-ωPBE-D3(BJ)": 15.4}}, {"form": "[Ge(H₂O)₃]²⁺", "spin": "singlet", "shape": "trigonal pyramidal", "donors": {"H₂O": 3}, "free_energy_above_it_with_no_outer_waters_kJ_per_mol": {"ωB97M-V": 7.1, "PBE0-D3(BJ)": 8.3, "r²SCAN-D4": 10.9, "LC-ωPBE-D3(BJ)": 2.9}}], "its_clusters_with_outer_waters": [{"hydrogen_bonds_given_to_the_outer_waters": 8, "hydrogen_bonds_taken_from_them": 2, "ωB97M-V_charge_on_them_e": 0.69, "B3LYP-D4_bonds_to_the_centre_Å": {"H₂O": [2.003, 2.029, 2.2, 2.402]}, "ωB97M-V_chemical_potential_less_that_with_no_outer_waters_kJ_per_mol": -45.5}, {"its_form_in_this_cluster": {"form": "[Ge(H₂O)₃]²⁺", "spin": "singlet", "shape": "trigonal pyramidal", "donors": {"H₂O": 3}}, "hydrogen_bonds_given_to_the_outer_waters": 6, "hydrogen_bonds_taken_from_them": 0, "ωB97M-V_charge_on_them_e": 0.71, "B3LYP-D4_bonds_to_the_centre_Å": {"H₂O": [1.958, 1.982, 1.991]}, "ωB97M-V_chemical_potential_less_that_with_no_outer_waters_kJ_per_mol": -56.8}]}, {"species": "Cl⁻", "spin": "singlet", "ωB97M-V_most_negative_donor's_charge_e": -1.0, "ωB97M-V_levels_eV": {"highest filled": -8.9, "lowest empty": 2.17}, "ωB97M-V_dipole_D": 0.0, "ωB97M-V_SMD_solvation_energy_kJ_per_mol": -269.7, "CCSD_T1_diagnostic": 0.0066, "B3LYP-D4_zero_point_energy_kJ_per_mol": 0.0, "symmetry_number": 1, "its_clusters_with_outer_waters": [{"hydrogen_bonds_given_to_the_outer_waters": 0, "hydrogen_bonds_taken_from_them": 4, "ωB97M-V_charge_on_them_e": -0.25, "ωB97M-V_chemical_potential_less_that_with_no_outer_waters_kJ_per_mol": -32.2}, {"hydrogen_bonds_given_to_the_outer_waters": 0, "hydrogen_bonds_taken_from_them": 4, "ωB97M-V_charge_on_them_e": -0.27, "ωB97M-V_chemical_potential_less_that_with_no_outer_waters_kJ_per_mol": -30.5}, {"hydrogen_bonds_given_to_the_outer_waters": 0, "hydrogen_bonds_taken_from_them": 4, "ωB97M-V_charge_on_them_e": -0.26, "ωB97M-V_chemical_potential_less_that_with_no_outer_waters_kJ_per_mol": -31.9}]}, {"species": "[GeCl(H₂O)₂]⁺", "spin": "singlet", "coordination_number": 3, "shape": "trigonal pyramidal", "bonds_to_the_centre": [{"donor": "Cl", "B3LYP-D4_lengths_Å": [2.263], "ωB97M-V_bond_orders": [0.91]}, {"donor": "H₂O", "B3LYP-D4_lengths_Å": [2.097, 2.1], "ωB97M-V_bond_orders": [0.45, 0.45]}], "ωB97M-V_charges_e": {"Ge": 0.89, "Cl": -0.4, "H₂O, on average": 0.26}, "most_positive_proton": {"on": "O", "ωB97M-V_charge_e": 0.456, "B3LYP-D4_bond_length_Å": 0.976}, "ωB97M-V_levels_eV": {"highest filled": -10.334, "lowest empty": 0.589}, "ωB97M-V_dipole_D": 11.3, "ωB97M-V_SMD_solvation_energy_kJ_per_mol": -347.0, "CCSD_T1_diagnostic": 0.0121, "B3LYP-D4_zero_point_energy_kJ_per_mol": 131.5, "symmetry_number": 1, "searched": {"relaxations by the learned potential": 132, "constitutions ranked by DFT": 4, "forms that DFT began to relax": 6}, "other_forms": [{"form": "[GeCl(H₂O)₃]⁺", "spin": "singlet", "shape": "seesaw", "donors": {"Cl": 1, "H₂O": 3}, "free_energy_above_it_with_no_outer_waters_kJ_per_mol": {"ωB97M-V": 4.4, "PBE0-D3(BJ)": 4.4, "r²SCAN-D4": 1.7, "LC-ωPBE-D3(BJ)": 9.0}}, {"form": "[GeCl(H₂O)₄]⁺", "spin": "singlet", "shape": "square pyramidal", "donors": {"Cl": 1, "H₂O": 4}, "free_energy_above_it_with_no_outer_waters_kJ_per_mol": {"ωB97M-V": 21.4, "PBE0-D3(BJ)": 21.1, "r²SCAN-D4": 19.2, "LC-ωPBE-D3(BJ)": 29.0}}], "B3LYP-D4_harmonic_wavenumbers_cm⁻¹": "60 110 155 167 181 297 305 348 459 490 682 705 1576 1587 3676 3678 3754 3756", "B3LYP-D4_atoms_Å": "Ge 0.000 0.000 0.000; Cl -1.805 -0.835 1.080; O -1.125 1.634 -0.687; O -0.515 -1.090 -1.716; H 0.057 -0.942 -2.493; H -1.970 1.469 -1.150; H -1.437 -1.070 -2.039; H -0.625 2.265 -1.239", "forms_compared_with_outer_waters": {"about": "Each is from its own search, and as DFT left it. Their free energies are by ωB97M-V and the learned potential's vibrations, and are unsure by about 10 kJ/mol. ", "forms": [{"form": "[GeCl(H₂O)₂]⁺", "spin": "singlet", "shape": "trigonal pyramidal", "donors": {"Cl": 1, "H₂O": 2}, "free_energy_kJ_per_mol": 0}, {"form": "[GeCl(H₂O)₃]⁺", "spin": "singlet", "shape": "seesaw", "donors": {"Cl": 1, "H₂O": 3}, "free_energy_kJ_per_mol": 2}]}, "its_clusters_with_outer_waters": [{"hydrogen_bonds_given_to_the_outer_waters": 4, "hydrogen_bonds_taken_from_them": 1, "ωB97M-V_charge_on_them_e": 0.45, "B3LYP-D4_bonds_to_the_centre_Å": {"Cl": [2.305], "H₂O": [1.999, 2.027]}, "ωB97M-V_chemical_potential_less_that_with_no_outer_waters_kJ_per_mol": -37.6}], "the_first_cluster's_B3LYP-D4_atoms_Å": "Ge 0.000 0.000 0.000; Cl -1.724 -0.580 1.417; O -1.274 0.901 -1.294; O -0.123 -1.739 -0.977; H 0.241 -1.670 -1.931; H -2.034 0.345 -1.672; H -1.027 -2.206 -1.057; H -0.769 1.297 -2.097; O -3.492 -3.846 0.990; H -3.340 -3.148 1.648; H -4.457 -3.947 0.963; O -3.109 -0.587 -2.402; H -2.990 -1.495 -2.015; H -4.046 -0.358 -2.309; O 4.310 1.157 -4.960; H 5.039 0.516 -4.965; H 4.744 2.018 -4.854; O 2.403 0.640 -3.083; H 2.809 0.670 -2.202; H 3.131 0.830 -3.727; O -1.962 3.554 -0.469; H -1.809 2.598 -0.620; H -1.671 3.713 0.443; O -2.391 -2.930 -1.339; H -2.814 -3.301 -0.526; H -2.218 -3.682 -1.966; O -0.316 4.508 -2.480; H 0.472 4.929 -2.104; H -0.874 4.264 -1.701; O 0.754 -4.203 -3.956; H 1.439 -4.634 -3.421; H 0.855 -3.239 -3.776; O -0.008 1.923 -3.288; H 0.920 1.591 -3.224; H 0.000 2.891 -3.080; O -1.359 -0.195 -4.575; H -2.070 -0.356 -3.918; H -0.986 0.670 -4.307; O 0.737 -1.512 -3.406; H -0.026 -1.094 -3.886; H 1.424 -0.803 -3.350; O -1.755 -4.888 -3.085; H -2.321 -4.907 -3.872; H -0.852 -4.659 -3.423"}], "run_times": ["a search by a learned potential (OrbMol-v2, with a cheap continuum), with single points by B3LYP-D4 in C-PCM water in PySCF, 2 runs (3 to 16 atoms): 18 to 63 s each on 8 vCPUs (AMD EPYC, Intel Xeon).", "relaxation of the likeliest forms by B3LYP-D4 in C-PCM water, in PySCF, 2 runs (14 to 16 atoms): 222 to 370 s each on 8 vCPUs (AMD EPYC).", "a search by a learned potential (OrbMol-v2, with a cheap continuum), with single points and forces by B3LYP-D4 in C-PCM water in PySCF, 2 runs (14 to 16 atoms): 80 to 92 s each on 8 vCPUs (AMD EPYC).", "relaxation of the likeliest forms by B3LYP-D4 in C-PCM water, in PySCF (3 atoms): 17 s on 4 vCPUs (AMD EPYC).", "vibrations by B3LYP-D4 in C-PCM water, in PySCF, 5 runs (3 to 13 atoms): 5 to 278 s each on 4 vCPUs (AMD EPYC, Intel Xeon).", "def2-TZVPD single points in PySCF, in four functionals in SMD water, and in ωB97M-V also in C-PCM and a vacuum, 9 runs (1 to 16 atoms): 9 to 224 s each on 4 vCPUs (AMD EPYC).", "vibrations by B3LYP-D4 in C-PCM water, in PySCF, 2 runs (14 to 16 atoms): 170 to 188 s each on 16 vCPUs (AMD EPYC).", "a search of outer waters by a learned potential (OrbMol-v2, with a cheap continuum), 10 runs (37 to 52 atoms): 419 to 1,018 s each on 32 vCPUs (AMD EPYC, Intel Xeon).", "relaxation with outer waters by B3LYP-D4 in C-PCM water, in PySCF, 10 runs (37 to 52 atoms): 310 to 1,188 s each on 16 vCPUs (AMD EPYC, Intel Xeon).", "def2-TZVPD single points in PySCF, in three functionals in SMD water, 7 runs (44 to 52 atoms): 629 to 1,017 s each on 16 vCPUs (AMD EPYC, Intel Xeon).", "vibrations with outer waters by B3LYP-D4 in C-PCM water, in PySCF, 8 runs (37 to 49 atoms): 642 to 2,252 s each on 32 vCPUs (AMD EPYC, Intel Xeon).", "single point by B3LYP-D4 in C-PCM water, in PySCF (1 atoms): 11 s on 4 vCPUs (AMD EPYC).", "def2-TZVPD single points in PySCF, in three functionals in SMD water, 3 runs (37 atoms): 535 to 639 s each on 8 vCPUs (AMD EPYC, Intel Xeon)."]}